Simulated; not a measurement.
{"formula": "TiVCrFe", "space_group": "P4mm", "property": "electric field gradients and quadrupole couplings", "method": {"name": "r²SCAN", "program": "dft", "known_error": "In our tests on 74 crystals, none a known magnet or with a U, 83 quadrupole couplings lay typically 10% from the measured ones, but small ones can be far off, and in four salts with nearly degenerate d orbitals Fe's Mössbauer splittings were mostly 1.6 to 3 times too large."}, "notes": ["The gradients are for atoms at rest. Vzz is the tensor's principal value of largest size. A coupling is the size of eQVzz/h, for the isotope's tabulated quadrupole moment Q (Stone, IAEA, INDC(NDS)-0833, 2021).", "The gradients are those of the magnetic state, whose order, uneven filling of the orbitals or slight distortion can give a site a gradient or an asymmetry that the structure's symmetry forbids. Where it makes a site's atoms differ, the largest is given. An NQR line leaves out the hyperfine field of that order, which would split it.", "The remaining notes are on the crystal's structure and ground state.", "r²SCAN puts the magnetic metals Cr, Fe and Co too low in energy beside many of their compounds, so one that has been made can seem unstable, most of all where that element is among its competing phases.", "r²SCAN can give a metal moments that are too large, or that the real one lacks, and can choose the wrong order."], "caution": "Some of these results are doubtful; see the notes after them.", "values": {"sites": {"Ti": {"Vzz_1e21_V_per_m2": 0.47, "asymmetry": 0.0, "isotope": "49Ti", "quadrupole_coupling_size_MHz": 2.83, "highest_NQR_line_MHz": 0.607}, "V": {"Vzz_1e21_V_per_m2": 0.02}, "Cr": {"Vzz_1e21_V_per_m2": 2.38, "asymmetry": 0.0, "isotope": "53Cr", "quadrupole_coupling_size_MHz": 8.64, "highest_NQR_line_MHz": 4.32}, "Fe": {"Vzz_1e21_V_per_m2": -2.63, "asymmetry": 0.0}}}, "structure": {"cell": {"a": 2.979, "c": 5.974}, "sites": [["Ti", "1a", 0, 0, 0], ["V", "1a", 0, 0, 0.4966], ["Cr", "1b", 0.5, 0.5, 0.7372], ["Fe", "1b", 0.5, 0.5, 0.2605]], "relaxed_in": "r²SCAN", "starting_structure": "a calculated one from the Alexandria database"}, "ground_state": {"method": "r²SCAN", "program": "dft", "energy_above_hull_meV_per_atom": 56, "magnetic_order": "ferrimagnetic"}, "notes_on_the_results": {"notes": ["By Löwdin's projections, V's d orbitals hold 3.92 electrons, and dxy + dx²−y² − (dxz + dyz)/2 − dz² is −0.01, with z along the axis of Vzz. These counts move charge from anions to cations, so they compare only between sites with like neighbours, and to about 0.03 electron. A positive imbalance makes Vzz more positive, but uneven p orbitals, which aren't counted, often outweigh it.", "At Ti, Cr and Fe, a coarser mesh of k-points may change the gradient by up to a quarter, or by 0.04 × 10²¹ V/m² where it is small.", "At V the asymmetry comes out as 0.00, with Vzz along c, and 51V's coupling and highest NQR line as 0.019 and 0.004 MHz. Only Vzz is given as a value, and it shows only that the gradient is near zero, since in a metal so small a one may be mostly the k-mesh's noise."]}, "run_times": {"this_property": ["r²SCAN single point with electric field gradients, 2 runs (4 atoms, spin-polarised): 59 s (7,200 k-points) and 3.3 min (18,772 k-points) on 16 vCPUs (Intel Xeon).", "r²SCAN single point (4 atoms, 3,872 k-points, spin-polarised): 4.0 min on 4 vCPUs (Intel Xeon).", "Together these used 84 vCPU-minutes."]}}